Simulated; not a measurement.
{"formula": "CePI", "space_group": "C2/m", "property": "effective masses", "method": {"name": "r²SCAN+rVV10 without spin–orbit coupling or phonons, as the bare bands' conductivity masses, averaged over each edge's carriers at 300 K", "program": "The DFT code and BoltzTraP2 26.3.1", "known_error": "We have no test on magnets or on bands as narrow as its holes', whose masses depend strongly on the functional, and whose real carriers often hop as small polarons."}, "notes": ["The layers lie in the ab plane.", "A carrier's mass is the harmonic mean over directions.", "The distance to the next band is the least at one k-point, among the states within 0.1 eV of the edge.", "The masses are averaged over magnetic domains.", "Spin–orbit coupling on its heavy atoms can change the masses markedly.", "The moments are held in their order, which a real crystal may have lost at 300 K. Another order, even of nearly the same energy, can halve or double a heavy mass.", "Values are capped at 50 mₑ. A heavier mass is only rough, and the interpolation's noise can make it far too light.", "The remaining notes are on the crystal's structure and ground state.", "r²SCAN leaves the 4f electron of trivalent Ce at the Fermi level, which can make an insulator a metal. A partly filled 4f shell has several states in r²SCAN, and a calculation can end in one that is up to 0.1 eV per atom above the lowest.", "Beside the open 4f shell of trivalent Ce, Eu or Yb, the gap in r²SCAN+rVV10 usually opens at the 4f levels, and was 4 to 8 times too narrow in our tests on five oxides.", "r²SCAN+rVV10 can choose the wrong magnetic order, or give one to a crystal that really has none."], "caution": "Some of these results are doubtful; see the notes after them.", "values": {"electron_mass_mₑ": 1.7, "electron_masses_by_direction_mₑ": {"along b": 0.95, "normal to the bc plane": 2.1, "along c": 3.7}, "electron_mass_within_layers_mₑ": 1.3, "electron_density_of_states_mass_mₑ": 2.5, "effective_density_of_conduction_states_at_300_K_per_cm3": 1e+20, "distance_to_the_next_conduction_band_of_its_spin_eV": 0.25, "hole_mass_mₑ": "over 50", "hole_masses_by_direction_mₑ": {"along b": "over 50", "along a": "over 50", "normal to the ab plane": "over 50"}, "hole_mass_within_layers_mₑ": "over 50", "hole_density_of_states_mass_mₑ": 19, "effective_density_of_valence_states_at_300_K_per_cm3": 2.1e+21, "distance_to_the_next_valence_band_of_its_spin_eV": 0.05}, "structure": {"cell": {"a": 8.771, "b": 4.251, "c": 10.664, "beta": 97.55}, "sites": [["Ce", "4i", 0.1295, 0, 0.1549], ["P", "4i", 0.424, 0, 0.0701], ["I", "4i", 0.173, 0, 0.6553]], "relaxed_in": "r²SCAN+rVV10", "starting_structure": "a calculated one from the Alexandria database"}, "ground_state": {"method": "r²SCAN+rVV10", "program": "dft", "energy_above_hull_meV_per_atom": 71, "magnetic_order": "antiferromagnetic", "kind_of_order_is_decided_in_this_method": false}, "notes_on_the_results": {"notes": ["Holes: 52 mₑ along b, 54 along a and 2200 normal to the ab plane, with a harmonic mean of 78. Within the layers the mass runs from 52 mₑ along b to 54 along a, with a harmonic mean of 53. Their density-of-states mass, with all bands and valleys, is 18.9 mₑ. At the edge's own wavevector, the next band of its spin lies 0.08 eV lower. Among the states within 0.1 eV of the edge, that vertical distance falls to about 0.05 eV.", "The gap of these bands, 0.44 eV, is well under HSE06's, 0.81, so their edges may be other states than the real ones, or have other shapes.", "The conduction band may be cerium's 4f, which r²SCAN misplaces.", "The magnetic cell is twice as large as the crystal's primitive cell. That folds the bands, so the next band can be the same one, brought from another wavevector.", "The remaining notes are on the crystal's structure and ground state.", "The magnetic order is undecided, since the states that were compared may fill their orbitals differently."]}, "run_times": {"this_property": ["r²SCAN+rVV10 single point with band energies, 6 runs (12 atoms, 112 k-points, spin-polarised): from 12 s (bands at 2 k-points) to 83 s (bands at 296 k-points) on 16 vCPUs, summing to 4.4 min.", "BoltzTraP2, band interpolation and Boltzmann transport (12 atoms, 14 bands, 588 irreducible k-points): 11 s on 4 vCPUs (AMD EPYC).", "Together these used 71 vCPU-minutes."]}}